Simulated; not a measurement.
{"formula": "Mg16Al12F", "space_group": "Cm", "property": "plasma frequency and Fermi velocity", "method": {"name": "r²SCAN", "program": "The DFT code and BoltzTraP2 26.3.1", "known_error": "In our tests on 28 metals, its plasma frequencies missed the measured ones by 13% in the median and were mostly too high, most of all in the magnets Fe and FeSn, at 1.7 and 2.6 times the measured."}, "notes": ["BoltzTraP2 interpolated the bands from 5711 irreducible k-points. The sums over the Fermi surface are at 300 K, without spin–orbit coupling. The plasma frequency is Drude's, unscreened. All electrons are taken to have one mean free path λ, which isn't calculated. Correlations that make electrons heavier are left out."], "structure": {"cell": {"a": 10.494, "b": 14.793, "c": 9.011, "beta": 124.99}, "sites": [["Mg", "2a", 0, 0, 0], ["Mg", "2a", 0.0193, 0, 0.3639], ["Mg", "2a", 0.3124, 0, 0.0557], ["Mg", "2a", 0.5326, 0, 0.6497], ["Mg", "4b", 0.0165, 0.2968, 0.6606], ["Mg", "4b", 0.0395, 0.3631, 0.3499], ["Mg", "4b", 0.2047, 0.2003, 0.0307], ["Mg", "4b", 0.3249, 0.3301, 0.3459], ["Mg", "4b", 0.3505, 0.3375, 0.7557], ["Mg", "4b", 0.4427, 0.1466, 0.9334], ["Al", "2a", 0.6433, 0, 0.1688], ["Al", "2a", 0.8241, 0, 0.5319], ["Al", "4b", 0, 0.1905, 0.159], ["Al", "4b", 0.0924, 0.0932, 0.7123], ["Al", "4b", 0.181, 0.1873, 0.5302], ["Al", "4b", 0.238, 0.4065, 0.9859], ["Al", "4b", 0.266, 0.0923, 0.3377], ["F", "2a", 0.6322, 0, 0.5144]], "relaxed_in": "r²SCAN", "starting_structure": "a calculated one from the Materials Project"}, "values": {"plasma_frequency_eV": 3.54, "rms_fermi_velocity_1e5_m_per_s": 5.51, "resistivity_times_mean_free_path_1e-16_ohm_m2": 23.5, "lowest_plasma_frequency_eV": 3.4, "highest_plasma_frequency_eV": 3.62, "resistivity_times_mean_free_path_along_best_axis_1e-16_ohm_m2": 22.6, "resistivity_times_mean_free_path_along_worst_axis_1e-16_ohm_m2": 25.2}, "ground_state": {"method": "r²SCAN", "program": "dft", "energy_above_hull_meV_per_atom": 86, "magnetic_order": "none"}, "notes_on_the_results": {"notes": ["The plasma frequency is 3.62 eV at 7° from [10−1], 3.61 along b and 3.40 at 3° from [101], with a root mean square of 3.54. On their own k-mesh, these sums have 0.31 states per eV and atom at the Fermi level.", "The resistivity times λ is 22.6 × 10⁻¹⁶ Ω m² along b, 22.9 at 18° from c and 25.2 at 18° from the normal to the bc plane, with a harmonic mean of 23.5."]}, "run_times": {"this_property": ["r²SCAN single point with band energies, 16 runs (29 atoms, 90 k-points): from 41 s (bands at 39 k-points) to 7.3 min (bands at 1,056 k-points) on 16 vCPUs, summing to 54 min.", "BoltzTraP2, band interpolation and Boltzmann transport, 5 runs (29 atoms): from 3 s (9 bands, 39 irreducible k-points) to 18 s (10 bands, 2,112 irreducible k-points) on 4 vCPUs (AMD EPYC), summing to 35 s.", "BoltzTraP2, band interpolation and Boltzmann transport (29 atoms, 10 bands, 5,711 irreducible k-points): 80 s on 32 vCPUs (Intel Xeon).", "Together these used 15 vCPU-hours."]}}